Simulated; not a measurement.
{"formula": "Mn(BF4)F", "space_group": "C2/c", "property": "refractive index and optical absorption", "method": {"name": "r²SCAN+U by independent particles, moved to HSE06's gap, without excitons, local fields, phonons or spin–orbit coupling", "program": "dft", "known_error": "We have no test on magnets, and in our tests on 54 other crystals with direct gaps over 1.2 eV, it missed the refractive index measured below the gap by 3% on average."}, "notes": ["In a magnet one shift for all transitions is crude, and those within an ion's own shell, which colour many such crystals, are missing.", "The onsets share the error of HSE06's gap. We have no test on such salts of divalent manganese, and in our tests on ten ionic halides without moments, to which it gave 4 to 6 eV, HSE06 was 1.1 to 2.6 eV narrower than the measured band gap.", "The remaining notes are on the crystal's structure and ground state.", "In our tests on five chlorides and bromides, the gap in r²SCAN with a U was up to 1.5 eV too narrow. We have tested no fluoride, whose gap may be several eV too narrow.", "r²SCAN+U can choose the wrong magnetic order, or give one to a crystal that really has none."], "structure": {"cell": {"a": 7.731, "b": 7.23, "c": 7.581, "beta": 119.98}, "sites": [["Mn", "4a", 0, 0, 0], ["B", "4e", 0, 0.402, 0.25], ["F", "4e", 0, 0.9201, 0.25], ["F", "8f", 0.0135, 0.2902, 0.4082], ["F", "8f", 0.1699, 0.5134, 0.3256]], "relaxed_in": "r²SCAN+U (U = 1.7 eV on Mn)", "starting_structure": "a calculated one from the Alexandria database"}, "values": {"refractive_index_at_long_wavelengths": 1.38, "electronic_permittivity": 1.9, "refractive_index_at_589_nm": 1.38, "refractive_index_at_589_nm_by_polarisation": {"along b": 1.38, "perpendicular to the bc plane": 1.38, "along c": 1.4}, "birefringence_at_long_wavelengths": 0.025, "birefringence_at_589_nm": 0.026, "abbe_number": 99, "onset_of_direct_absorption_at_1_per_μm_eV": 6.86, "onset_above_band_gap_eV": 0.76, "onset_of_direct_absorption_at_10_per_μm_eV": 6.92, "direct_absorption_at_589_nm_per_μm": 0, "efficiency_of_an_ideal_solar_cell_0.5_μm_thick_by_direct_absorption_percent": 0.0}, "ground_state": {"method": "r²SCAN+U", "program": "dft", "energy_above_hull_meV_per_atom": 15, "magnetic_order": "antiferromagnetic"}, "notes_on_the_results": {"notes": ["Every transition is moved up by 1.16 eV, which makes the least direct gap 6.25 eV, as in HSE06. The band gap in HSE06 is 6.09 eV, and without phonons nothing is absorbed between the two.", "The transition across r²SCAN+U's least direct gap, at Γ, is forbidden or nearly so: its Kane energy 2|p|²/m is under 0.01 eV. No transition at that point up to 3.0 eV higher has a mean Kane energy of 1 eV.", "Direct absorption that is under 1 per μm, but can still matter in a thick piece, begins at the least direct gap of 6.25 eV.", "Some polarisation reaches 1 per μm at 6.84 eV, and at 6.92 eV all of them do, a spread of 0.08 eV. The first polarisation lies along c and the last perpendicular to the bc plane, 89° apart.", "Up to 13 eV, the mean ε₂, smoothed, has 5 peaks, of which the lowest in energy and the most prominent are 0.19 at 6.9 eV, 0.39 at 8.3 eV, 0.81 at 10.0 eV and 1.2 at 11.3 eV."]}, "run_times": {"this_property": ["HSE06 single point with band energies (14 atoms, 32 k-points, bands at 2 k-points, spin-polarised): 27 s on 16 vCPUs (AMD EPYC).", "r²SCAN+U single point with independent-particle optics, 2 runs (14 atoms, 200 k-points, spin-polarised): 31 s (1 k-point for the optics, 37 empty bands) and 6.4 min (51 empty bands) on 16 vCPUs (AMD EPYC).", "Together these used 2.0 vCPU-hours."]}}